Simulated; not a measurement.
{"formula": "Ag2SnTeS2", "space_group": "Imm2", "property": "point defect", "of": {"defect": "Al on Sn's site"}, "method": {"name": "r²SCAN+rVV10 supercell at one k-point, searched from several starting structures in PBEsol, corrected for its size, and set against HSE06's band edges", "program": "VASP 6.6.1, with our DFT code for the band edges and the permittivity, and pydefect 0.10.1 for the correction", "known_error": "Twenty-four acceptors' levels were 0.26 eV from measured ones on average, and mostly too deep; formation energies were 0.5 eV off for Schottky and Frenkel pairs, nearly all in halides, and a like calculation of neutral oxygen vacancies was 0.8 eV off."}, "notes": ["Only the nearest neighbours are listed, so longer bonds may be left out.", "The remaining notes are on the crystal's structure and ground state.", "r²SCAN+rVV10 puts Cu's and Ag's filled d levels too high, so such a compound's gap is typically 0.6 to 1.1 eV too narrow, and can close."], "caution": "Some of these results are doubtful; see the notes after them.", "structure": {"cell": {"a": 4.295, "b": 12.346, "c": 6.053}, "sites": [["Ag", "4d", 0, 0.3155, 0], ["Sn", "2a", 0, 0, 0.0825], ["Te", "2b", 0, 0.5, 0.284], ["S", "4d", 0, 0.1661, 0.286]], "relaxed_in": "r²SCAN+rVV10", "starting_structure": "a calculated one, made by putting other elements into a structure from the Materials Project or the Crystallography Open Database and relaxing it with the learned potential PET-OMat"}, "values": {"host_band_gap_eV": 0.94, "stable_charges": [0, -1], "transition_levels": [{"charges": "0/-1", "above_valence_band_eV": 0.04, "below_conduction_band_eV": 0.9, "kind": "shallow acceptor"}], "formation_energy_with_fermi_level_at_valence_band_top_eV": {"0": 1.16, "-1": 1.19}, "formation_energy_with_fermi_level_in_mid_gap_eV": 0.72, "growth_for_these_energies": {"favours_the_defect": "most", "chemical_potentials_from_elements_at_0_K_eV": {"Al": -2.62, "Sn": -0.71}, "in_equilibrium_with": ["the phases into which the crystal would decompose, in its place", "elemental Te", "solid Ag₂Te from the Materials Project", "solid SnS₂ from the Materials Project", "solid AgAlS₂ from the Materials Project"]}}, "ground_state": {"method": "r²SCAN+rVV10", "program": "our DFT code", "energy_above_hull_meV_per_atom": 67, "magnetic_order": "none"}, "notes_on_the_results": {"notes": ["Charges from +1 to −1 were calculated, in a supercell of 48 atoms whose images lie 10.5 Å apart. There, at one mean-value k-point, away from Γ, VASP relaxed ten defect structures with PBEsol, and then, with r²SCAN+rVV10, the best at each charge that the defect held. A relaxation stops, often at its first step in the second functional, once it is predicted to gain under 4 meV more in the first or 8 meV in the second, and that gain is counted. One that runs out of steps may have up to 50 meV left. The size correction (after Kumagai and Oba) uses a static permittivity of 10.4 to 12.3 by axis, from our DFT code's perturbation theory with r²SCAN. That functional gives this crystal a direct gap of only 0.37 eV, so the permittivity is a rough one, from a coarse k-mesh that avoids the points of high symmetry.", "Aligned by the mean electrostatic potential, HSE06's valence-band top lies 0.42 eV below r²SCAN+rVV10's, and its conduction-band bottom 0.20 eV above r²SCAN+rVV10's, whose gap is 0.33 eV with the supercell's settings. These values leave out spin–orbit coupling, which hardly changes the ground state's gap. Unless it is said below, a deep level stays put while those edges move, so its depth changes by that edge's shift.", "The level (0/−1) is shallow: no deeper state of its hole was found by a search that began in PBEsol, and a hydrogen-like model with a calculated band mass of 0.33 free-electron masses binds it by roughly 0.036 eV.", "At a charge of −1, it has 2 S at 2.20 Å and 2 Te at 2.69 Å, where Sn had 2 S at 2.39 Å and 2 Te at 2.81 Å.", "These energies put the crystal 67 meV per atom above its competing phases of other formulas, so it is taken as level with them, which narrows the chemical potentials' range or fixes them.", "With the Fermi level at the valence-band top, the formation energy is 2.29 eV at a charge of +1. By these runs that charge is never stable, and in a larger cell the defect may not keep it.", "No growth is in equilibrium with so unstable a crystal. Its own atoms' chemical potentials are on average 0.07 eV higher than those that are used, and one element's may be many times that, which would shift the formation energies, but not the levels."]}, "run_times": {"this_property": ["Our DFT code, r²SCAN single point, 2 runs (6 atoms): 9 s (72 k-points) and 19 s (243 k-points) on 4 vCPUs.", "Our DFT code, r²SCAN single point with band energies, 5 runs (6 atoms, 135 k-points): from 8 s (bands at 8 k-points) to 14 s (bands at 5 k-points) on 4 vCPUs, summing to 51 s.", "Our DFT code, HSE06 single point with band energies (6 atoms, 135 k-points, bands at 4 k-points): 50 s on 16 vCPUs (AMD EPYC).", "Our DFT code, HSE06 single point (6 atoms, 135 k-points): 38 s on 16 vCPUs (AMD EPYC).", "Our DFT code, r²SCAN DFPT permittivity and Born charges with their ground state (6 atoms, 48 k-points): 2.9 min on 4 vCPUs (Intel Xeon 6975P-C).", "Our DFT code, r²SCAN DFPT Γ-point phonons with their ground state (6 atoms, 48 k-points): 12 min on 4 vCPUs (Intel Xeon Platinum 8488C).", "pydefect, finite-size charge corrections, 9 runs: 2 s each on 4 vCPUs (Intel Xeon), summing to 18 s.", "Its runs, timed or not, include those on the perfect crystal, and any on an element, but not those behind its hull of competing phases."]}}